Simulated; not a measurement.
{"formula": "NaLiCO3", "space_group": "P1", "property": "surface energy and band edges", "of": {"face": "(0 1 0)", "terminations": ["Na, with O at 0.32 Å beneath it as cut", "Li, with 2 Li at 0.25 Å beneath it as cut"]}, "method": {"name": "r²SCAN on a slab, with HSE06 for the band edges that are marked so", "program": "dft", "known_error": "In our tests on ten faces, ionisation energies were on average 0.4 eV off in HSE06 and 0.8 in r²SCAN, and up to 1.1 and 1.7 too low (MgO), and seven faces' affinities 0.3 and 0.4 eV off on average, and up to 0.9 and 1.2; the surface energy is untested."}, "notes": ["The band edges are the crystal's own, and leave out the face's states in the gap, which either side may hold.", "The cut breaks 12.9 Na–O (2.32 to 2.88 Å) and 8.6 Li–O (1.91 to 2.03 Å) bonds per nm², for the two new faces together.", "The slab's two sides differ, so its energy and stress are their means, and any pair of numbers is in the order of the terminations.", "The slab is bare and stoichiometric. A learned potential (PET-OMat) chose its cut and starting positions, from which r²SCAN relaxed it, with its middle held. A reconstruction may have been missed.", "The remaining notes are on the crystal's structure and ground state.", "The gap in r²SCAN is typically 20 to 30% too narrow, by our tests."], "caution": "Some of these results are doubtful; see the notes after them.", "values": {"mean_surface_energy_J_per_m2": 0.64, "ionisation_energy_eV": [4.94, 5.92], "electron_affinity_eV": [-0.44, 0.54], "ionisation_energy_hse06_eV": [5.87, 6.87], "electron_affinity_hse06_eV": [-0.78, 0.22], "filled_surface_states_above_valence_top_eV": 0.57, "mean_tensile_surface_stress_averaged_over_directions_N_per_m": 0.7, "outer_atoms_move_out_from_slab_middle_A": [{"Na": -0.24}, {"Li": -0.52}]}, "structure": {"cell": {"a": 3.28, "b": 14.233, "c": 14.248, "alpha": 60.1, "beta": 87.51, "gamma": 87.7}, "sites": [["Na", "1a", 0, 0, 0], ["Na", "1a", -0.0028, 0.0246, 0.6874], ["Na", "1a", 0.0163, 0.7044, 0.3612], ["Na", "1a", 0.0515, 0.6381, 0.0662], ["Na", "1a", 0.072, 0.6745, 0.6754], ["Na", "1a", 0.0747, 0.3142, 0.7146], ["Na", "1a", 0.1143, 0.3248, 0.3518], ["Na", "1a", 0.9572, 0.9942, 0.3861], ["Na", "1a", 0.9935, 0.3556, 0.0355], ["Li", "1a", 0.473, 0.1959, 0.2411], ["Li", "1a", 0.4904, 0.9235, 0.2281], ["Li", "1a", 0.5091, 0.2238, 0.9325], ["Li", "1a", 0.5074, 0.8663, 0.9154], ["Li", "1a", 0.5328, 0.8796, 0.6308], ["Li", "1a", 0.5483, 0.549, 0.584], ["Li", "1a", 0.548, 0.5714, 0.9091], ["Li", "1a", 0.5634, 0.553, 0.2842], ["Li", "1a", 0.6031, 0.268, 0.555], ["C", "1a", 0.0331, 0.7655, 0.8228], ["C", "1a", 0.068, 0.4608, 0.4772], ["C", "1a", 0.5176, 0.7951, 0.4723], ["C", "1a", 0.5227, 0.7809, 0.1427], ["C", "1a", 0.5287, 0.1102, 0.7995], ["C", "1a", 0.5251, 0.1155, 0.4754], ["C", "1a", 0.5451, 0.4476, 0.8085], ["C", "1a", 0.5481, 0.4386, 0.1551], ["C", "1a", 0.9897, 0.1171, 0.1272], ["O", "1a", 0.0251, 0.7958, 0.8943], ["O", "1a", 0.0236, 0.8368, 0.7212], ["O", "1a", 0.0508, 0.6639, 0.8519], ["O", "1a", 0.0469, 0.5316, 0.3757], ["O", "1a", 0.0592, 0.4911, 0.5489], ["O", "1a", 0.0979, 0.3589, 0.5078], ["O", "1a", 0.4277, 0.1097, 0.392], ["O", "1a", 0.4383, 0.3474, 0.1663], ["O", "1a", 0.4728, 0.8807, 0.3792], ["O", "1a", 0.4683, 0.0174, 0.8081], ["O", "1a", 0.4773, 0.7007, 0.4833], ["O", "1a", 0.4912, 0.1218, 0.8832], ["O", "1a", 0.5123, 0.44, 0.9024], ["O", "1a", 0.5107, 0.8671, 0.0491], ["O", "1a", 0.528, 0.6869, 0.1503], ["O", "1a", 0.5291, 0.7887, 0.2289], ["O", "1a", 0.5236, 0.03, 0.5692], ["O", "1a", 0.5425, 0.3616, 0.8002], ["O", "1a", 0.58, 0.5413, 0.7227], ["O", "1a", 0.5887, 0.5213, 0.0599], ["O", "1a", 0.6042, 0.8043, 0.5547], ["O", "1a", 0.616, 0.4464, 0.2392], ["O", "1a", 0.6278, 0.1916, 0.7066], ["O", "1a", 0.6234, 0.2067, 0.465], ["O", "1a", 0.9899, 0.1479, 0.1985], ["O", "1a", 0.9859, 0.0153, 0.1578], ["O", "1a", 0.9933, 0.189, 0.0257]], "relaxed_in": "r²SCAN", "starting_structure": "a measured one from the Crystallography Open Database", "slab": {"atoms": 108, "thickness_A": 24.7, "surface_cell": {"a": 3.28, "b": 14.25, "gamma": 92.5}}}, "ground_state": {"method": "r²SCAN", "program": "dft", "energy_above_hull_meV_per_atom": 0, "magnetic_order": "none"}, "notes_on_the_results": {"notes": ["Relaxing moves Li atoms by up to 1.1 Å, so the values are of a face that has rearranged, and may no longer end as it was cut.", "The slab's lowest empty level lies 1.0 eV below the crystal's conduction band. It isn't counted as a state of the face, since it is bound by under 0.7 eV, if at all, and so probably spreads into the vacuum.", "Another cut of this face gives 0.59 J/m², as the mean of its two sides."]}, "run_times": {"this_property": ["The learned potential PET-OMat, first guess at the structure, which DFT may not use (54 atoms): 29 s on 4 vCPUs (Intel Xeon).", "The learned potential PET-OMat, screening and relaxations of candidate slabs, 4 runs: from 6.4 min (at most 128 atoms, 1 face) to 18 min (at most 128 atoms, 6 faces) on 16 vCPUs (AMD EPYC), summing to 48 min.", "r²SCAN single point, 27 runs: from 6 s (54 atoms, 4 k-points, cell with vacuum) to 59 s (108 atoms, 14 k-points, cell with vacuum) on 16 vCPUs, summing to 14 min.", "r²SCAN relaxation in a fixed cell, 12 runs (10 k-points, cell with vacuum): from 26 s (54 atoms, 6 steps) to 67 s (108 atoms, 7 steps) on 16 vCPUs (AMD EPYC), summing to 9.1 min.", "r²SCAN single point with band energies, 8 runs: from 11 s (54 atoms, 16 k-points, bands at 1 k-point) to 2.2 min (108 atoms, 14 k-points, bands at 29 k-points, cell with vacuum) on 16 vCPUs, summing to 12 min.", "HSE06 single point with band energies (54 atoms, 16 k-points, bands at 1 k-point): 44 s on 32 vCPUs (AMD EPYC).", "HSE06 single point, 6 runs (54 atoms, 4 k-points, cell with vacuum): 37 to 76 s each on 16 vCPUs, summing to 5.0 min.", "Together these used 24 vCPU-hours.", "These runs were for 6 cuts of its faces together."]}}